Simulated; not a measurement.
{"formula": "Y5In2Bi2", "space_group": "Cmce", "property": "dilute substitutional solute", "of": {"solute": "Cu"}, "method": {"name": "r²SCAN+rVV10 supercell, relaxed in a fixed cell and corrected for its strain", "program": "dft", "known_error": "In pure non-magnetic metals, plain r²SCAN missed 22 measured heats of solution by 0.13 eV on average and up to 0.5, 32 changes of volume by 0.6 Å³ and up to 3.8, with transition metals' the worst, and 18 bindings with a vacancy by 0.07 eV and up to 0.2, and all three heats at saturation were 0.3 to 0.7 eV too high; no compound was checked; no magnet was checked in this functional."}, "notes": ["One atom of Cu took the place of one of In or Bi or Y in a ferromagnetic supercell of 54 atoms that repeats every 11.6 Å, and the atoms were relaxed in the fixed cell. Each of four unlike sites was calculated.", "An element's sites are numbered in the order in which the structure lists them.", "The values leave out spin–orbit coupling."], "caution": "Some of these results are doubtful; see the notes after them.", "values": {"replaces": "In", "heat_of_solution_from_its_element_eV": 0.08, "chemical_potential_of_the_replaced_atom_for_that_heat_from_its_element_eV": -1.31, "heat_of_solution_at_saturation_eV": 0.37, "change_of_volume_Å3_per_solute_atom": -10.7}, "structure": {"cell": {"a": 15.693, "b": 8.171, "c": 8.174}, "sites": [["Y", "4a", 0, 0, 0], ["Y", "16g", 0.1327, 0.1689, 0.333], ["In", "8f", 0, 0.1289, 0.6284], ["Bi", "8d", 0.2053, 0, 0]], "relaxed_in": "r²SCAN+rVV10", "starting_structure": "a calculated one from the Alexandria database"}, "ground_state": {"method": "r²SCAN+rVV10", "program": "dft", "energy_above_hull_meV_per_atom": 0, "magnetic_order": "ferromagnetic", "kind_of_order_is_decided_in_this_method": false}, "notes_on_the_results": {"notes": ["Its heat of solution on In is 0.08 eV, counted from fcc Cu (space group Fm-3m). That is for the growth of the host that favours the solute most, with a chemical potential, counted from the element at 0 K, of −1.31 eV for In, in equilibrium with solid YBi from the Materials Project and solid Y₁₀In₃Bi₃ from Alexandria. The heat would be 0.79 eV on Bi, 1.33 eV on Y1 and 1.76 eV on Y2, in the growth that favours each. So those differences needn't be site preferences. The Cu prefers the site of In to that of Bi by 0.79 eV where the host is grown poorest in In, the site of In to that of Bi by 0.61 eV where it is poorest in Bi, and the site of In to that of Bi by 0.57 eV where it is poorest in Y. At saturation the heat on In is 0.37 eV, with chemical potentials, counted from the elements at 0 K, of −0.28 eV for Cu and −1.31 eV for In, in equilibrium with solid YBi from the Materials Project, solid YCu from the Materials Project and solid Y₁₀In₃Bi₃ from Alexandria. That heat depends on how stable solid Y₁₀In₃Bi₃ really is, for which only a predicted structure was used. The higher the heat at saturation, the less dissolves.", "With the Cu on In, relaxing moves the nearest atoms: 1 In by 0.04 Å inwards; 8 Y by 0.12 Å inwards on average. The Cu ends 0.03 Å off the site, and as nearest neighbours has 1 In at 2.91 Å and 8 Y at 3.01 to 3.15 Å. By the cell's stress and the host's bulk modulus, each atom of Cu would shrink the crystal by 10.7 Å³, or 37% of a mean atom's volume. The Cu has next to no moment. It changes the crystal's net moment by −1.92 μB.", "On Bi the Cu would change the volume by −14.0 Å³, and has 7 Y at 2.98 to 3.17 Å. On Y1 it would change the volume by −14.6 Å³, ends 0.62 Å off the site, and has 2 In at 2.80 Å, 2 Y at 3.11 Å and 2 Bi at 3.29 Å. On Y2 it would change the volume by −4.6 Å³, ends 1.16 Å off the site, and has 3 In at 2.64 to 2.67 Å and 3 Y at 3.02 to 3.11 Å.", "No site between the atoms was calculated. Each cell was relaxed again after the Cu had been pushed 0.3 Å off its place, so that no symmetry could hold it. That lowered the cell's energy by 0.06 eV for the lone Cu on Y1, and the results above are for that form. A lower form may still have been missed. Zero-point motion and the entropy of vibrations are left out.", "The remaining notes are on the crystal's structure and ground state.", "The magnetic order is undecided, since a rougher run with opposed spins, which are slight within the atomic spheres, ended near or below parallel spins and wasn't followed up. DFT often gives a metal weak moments that the real one lacks, so this one's may not be real."]}, "run_times": {"this_property": ["Choice of a supercell: 2 s on 16 vCPUs (AMD EPYC).", "r²SCAN+rVV10 single point, 16 runs (spin-polarised): from 73 s (54 atoms, 12 k-points) to 17 min (54 atoms, 96 k-points) on 16 vCPUs, summing to 80 min.", "r²SCAN+rVV10 single point, 2 runs (54 atoms, 96 k-points, spin-polarised): 10 to 11 min each on 32 vCPUs (Intel Xeon).", "r²SCAN+rVV10 relaxation in a fixed cell, 13 runs (54 atoms, 12 k-points, spin-polarised): from 1.8 min to 8.9 min (both of those: 5 steps) on 16 vCPUs, summing to 58 min.", "Together these used 48 vCPU-hours.", "Its runs, timed or not, include those on the perfect crystal, but not any shared ones behind its elements' energies and its competing phases."]}}